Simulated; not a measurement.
{"formula": "CuInZrSeS2", "space_group": "Cmcm", "property": "Bader charges", "method": {"name": "r²SCAN, with Bader's analysis of the density", "program": "our DFT code", "known_error": "In our tests on over 100 crystals, our DFT code's and VASP's mean charges of an element differed by 0.01 e in the median, and by about 0.3 e at most, in perchlorates, where our DFT code's match a calculation with all the electrons."}, "notes": ["A Bader charge is not an oxidation state: in a salt it's usually smaller, and in an alloy it also counts how the atoms share the space.", "Our own script averages the atoms' charges, and gives any maximum of the density on a bond between two like atoms of a non-metal or metalloid to those atoms.", "The remaining notes are on the crystal's structure and ground state.", "r²SCAN puts Cu's and Ag's filled d levels too high, so such a compound's gap is typically 0.6 to 1.1 eV too narrow, and can close."], "values": {"mean_charges_e": {"Cu": 0.38, "In": 0.75, "Zr": 2.09, "Se": -0.98, "S": -1.12}, "mean_basin_volumes_Å3": {"Cu": 12.7, "In": 26.9, "Zr": 12.8, "Se": 26.9, "S": 27.3}}, "structure": {"cell": {"a": 3.74, "b": 14.302, "c": 10.024}, "sites": [["Cu", "4c", 0, 0.464, 0.25], ["In", "4c", 0, 0.7577, 0.25], ["Zr", "4a", 0, 0, 0], ["Se", "4c", 0, 0.0745, 0.25], ["S", "8f", 0, 0.3806, 0.0572]], "relaxed_in": "r²SCAN", "starting_structure": "a calculated one from the Open Quantum Materials Database"}, "ground_state": {"method": "r²SCAN", "program": "our DFT code", "energy_above_hull_meV_per_atom": 82, "magnetic_order": "none"}, "run_times": {"this_property": ["Our DFT code, r²SCAN single point with Bader charges (12 atoms, 144 k-points): 25 s on 4 vCPUs (AMD EPYC)."]}}